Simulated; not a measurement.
{"formula": "Y6FeI10", "space_group": "P-1", "property": "magnetic ground state among collinear orders", "method": {"name": "r²SCAN+rVV10", "program": "dft", "known_error": "On insulators without a U in our tests, it told rightly whether a magnet has a net moment or is an antiferromagnet in 124 of 135, missed measured ordered moments by 0.4 μB on average, and gave an order to 9 of 22 that really have none. Its competing phases and elements may have used any of our builds. Put on one zero, their energies agreed within 0.13 meV per atom in nine of ten, but about one magnetic run in fifty ended in another state."}, "notes": ["The moments are spins alone, and a site's is that within a sphere whose radius is about 0.4 of its atom's shortest bond.", "A label such as Y1 counts that element's sites, in the structure's order.", "The values with spin–orbit coupling rest on a further run, with no atom moved and the spins started along c. All the others leave it out.", "Without a U, the gap in r²SCAN+rVV10 of a compound with moments on an open d shell can be several times too narrow.", "r²SCAN puts the magnetic metals Cr, Fe and Co too low in energy beside many of their compounds, so this crystal's energy above the hull may be too high."], "caution": "Some of these results are doubtful; see the notes after them.", "structure": {"cell": {"a": 7.591, "b": 9.477, "c": 9.498, "alpha": 107.48, "beta": 97.09, "gamma": 105.15}, "sites": [["Y", "2i", 0.0297, 0.7221, 0.9181], ["Y", "2i", 0.1105, 0.0388, 0.7651], ["Y", "2i", 0.3586, 0.1287, 0.1705], ["Fe", "1a", 0, 0, 0], ["I", "2i", 0.0882, 0.3721, 0.8148], ["I", "2i", 0.2061, 0.7318, 0.642], ["I", "2i", 0.2674, 0.0901, 0.4663], ["I", "2i", 0.3604, 0.4609, 0.2772], ["I", "2i", 0.4531, 0.8097, 0.0947]], "relaxed_in": "r²SCAN+rVV10", "starting_structure": "a guess, made by putting other elements into another crystal's structure, and relaxing or resizing it with learned potentials"}, "values": {"magnetic_order": "ferrimagnetic", "kind_of_order_is_decided_in_this_method": true, "net_moment_μB_per_formula_unit": 2.0, "magnetisation_T": 0.038, "site_moments_μB": {"Y1": 0.16, "Y2": 0.16, "Y3": 0.14, "Fe": -1.05}, "with_spin_orbit": {"sizes_of_spin_moments_μB": {"Y": 0.15, "Fe": 1.04}, "net_spin_moment_μB_per_formula_unit": 2.0}, "without_it_on_the_same_k_points": {"sizes_of_spin_moments_μB": {"Y": 0.15, "Fe": 1.05}, "net_spin_moment_μB_per_formula_unit": 2.0}, "list_of_orders": [{"order": "parallel spins on Fe", "energy_meV_per_magnetic_atom": 0}, {"order": "no moments", "energy_meV_per_magnetic_atom": 429}]}, "ground_state": {"method": "r²SCAN+rVV10", "program": "dft", "energy_above_hull_meV_per_atom": 4}, "notes_on_the_results": {"notes": ["By their coarse meshes of k-points, the list's energies can be several meV off.", "The pairs that I bridges at over 140° are Y–I–Y at 6.33 Å (166°) and 6.41 Å (170°), all parallel. The largest moments, on Fe, are outweighed by an opposed spin that is spread over the other atoms and between them.", "This is the lowest state found from 13 collinear starts. The list's distances and energies, per Fe, are from rougher runs with fewer k-points, on the structure relaxed from parallel spins. With the two compared states relaxed and with the full k-points, the best other state whose large spins aren't parallel lies 122 meV per Fe higher."]}}